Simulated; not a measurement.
{"formula": "BiCoSbO6", "space_group": "P4_2nm", "property": "lattice thermal conductivity", "of": {"temperature_K": 300}, "method": {"name": "the phonons' Boltzmann equation with three-phonon, four-phonon and isotope scattering but none by electrons or spins, and wave-like tunnelling between branches, on forces from r²SCAN+U", "program": "The DFT code, phono3py 4.13 and FourPhonon 1.3, with our own scripts for the force constants", "known_error": "In our test of r²SCAN near 300 K on 44 crystals that are bonded in three dimensions, it lay typically 13% above single crystals' measured values and 50% above polycrystals', and one in ten was off by a factor of 2. None of those was a metal or a magnet, or held hydrogen."}, "notes": ["Bi and Sb are ordered here on sites with like surroundings, over which a real sample may mix them at random. The conductivity is the ordered model's. Scattering by disorder is left out, so the disordered alloy's may be several times lower, above all where it mixes unlike masses.", "The conductivity is a mean over directions, for the perfect lattice as it is at 0 K, whether or not that survives to this temperature.", "The force constants were fitted to the forces in 40 randomly displaced supercells, without the long-range forces of Born charges, which need a gap.", "The strongest bonds set the cubic forces' share, which says little of a loosely held atom.", "The carriers' medians are weighted by the heat that each mode carries, and that of the free path needn't be the product of the other two. These medians follow whichever modes still carry the heat, so more scattering can raise them.", "Branches are counted from the lowest at each wavevector.", "The phonons' mesh has 405 wavevectors, and a listed mode's share of the heat is that of all its equivalent wavevectors together. The modes nearest Γ also stand for the longer waves that the mesh misses, so their shares, and those of the lowest frequencies, depend on the mesh.", "Tunnelling between branches is in the conductivity, and is left out of the shares of the heat and of the medians.", "The heat capacity and the diffusivity too are the vibrations' alone.", "The supercells' electrons are smeared by 0.2 eV, which weakens any anomaly that comes from the Fermi surface.", "Wavevectors q are in the reciprocal axes of the conventional cell.", "The vibrations are calculated without spin–orbit coupling, which can shift them with such heavy atoms.", "The remaining notes are on the crystal's structure and ground state.", "r²SCAN+U can choose the wrong magnetic order, or give one to a crystal that really has none."], "caution": "Some of these results are doubtful; see the notes after them.", "structure": {"cell": {"a": 4.753, "c": 9.578}, "sites": [["Bi", "2a", 0, 0, 0], ["Co", "2a", 0, 0, 0.3316], ["Sb", "2a", 0, 0, 0.6655], ["O", "4c", 0.1871, 0.1871, 0.5051], ["O", "4c", 0.1942, 0.1942, 0.8245], ["O", "4c", 0.2027, 0.2027, 0.1675]], "relaxed_in": "r²SCAN+U (U = 2.3 eV on Co)", "starting_structure": "a calculated one from the Alexandria database"}, "values": {"conductivity_W_per_m_K": 14, "conductivity_by_axis_W_per_m_K": {"a": 14, "b": 14, "c": 15}, "isotopically_pure_conductivity_W_per_m_K": 14, "conductivity_in_100_nm_grains_W_per_m_K": 7.8, "conductivity_by_axis_within_one_100_nm_grain_W_per_m_K": {"a": 8.1, "b": 8.1, "c": 7.0}, "frequency_below_which_heat_is_carried_in_100_nm_grains_cm-1": {"50%": 87, "90%": 207}, "percent_of_heat_by_the_lowest_three_branches_in_100_nm_grains": 55, "lattice_thermal_diffusivity_mm2_per_s": 5.3, "isochoric_heat_capacity_MJ_per_m3_K": 2.65, "heat_carriers": {"median_free_path_nm": 73, "median_speed_km_per_s": 3.1, "median_lifetime_ps": 20, "percent_of_heat_capacity_that_carries_half_the_heat": 1.1}, "frequency_below_which_heat_is_carried_cm-1": {"50%": 66, "90%": 151}, "percent_of_heat_by_frequency_cm-1": {"0 to 25": 8, "25 to 50": 23, "50 to 75": 25, "75 to 100": 19, "100 to 125": 11, "125 to 150": 3, "150 to 175": 2, "175 to 200": 2, "200 to 225": 2, "over 225": 4}, "percent_of_heat_by_branch": {"1": 29, "2": 19, "3": 21, "4": 7, "5": 10, "6": 2, "7 to 54": 13}, "modes_that_carry_the_most_heat": [{"branch": 3, "at": "q = (1/9, 0, 1/5)", "equivalent_wavevectors": 8, "frequency_cm-1": 63, "speed_km_per_s": 6.0, "lifetime_ps": 37, "percent_of_heat": 5.8}, {"branch": 3, "at": "q = (0, 0, 1/5)", "equivalent_wavevectors": 2, "frequency_cm-1": 48, "speed_km_per_s": 6.8, "lifetime_ps": 84, "percent_of_heat": 4.4}, {"branch": 1, "at": "q = (1/9, 0, 0)", "equivalent_wavevectors": 4, "frequency_cm-1": 25, "speed_km_per_s": 3.1, "lifetime_ps": 140, "percent_of_heat": 3.7}, {"branch": 3, "at": "q = (1/9, 0, 0)", "equivalent_wavevectors": 4, "frequency_cm-1": 41, "speed_km_per_s": 5.2, "lifetime_ps": 50, "percent_of_heat": 3.5}, {"branch": 1, "at": "q = (1/9, 0, 1/5)", "equivalent_wavevectors": 8, "frequency_cm-1": 32, "speed_km_per_s": 3.1, "lifetime_ps": 62, "percent_of_heat": 2.5}, {"branch": 1, "at": "q = (1/9, 1/9, 1/5)", "equivalent_wavevectors": 8, "frequency_cm-1": 32, "speed_km_per_s": 2.6, "lifetime_ps": 83, "percent_of_heat": 2.2}, {"branch": 1, "at": "q = (2/9, 1/9, 1/5)", "equivalent_wavevectors": 16, "frequency_cm-1": 51, "speed_km_per_s": 3.3, "lifetime_ps": 31, "percent_of_heat": 2.2}, {"branch": 5, "at": "q = (1/9, 0, 2/5)", "equivalent_wavevectors": 8, "frequency_cm-1": 101, "speed_km_per_s": 5.6, "lifetime_ps": 20, "percent_of_heat": 2.1}], "heat_capacity_weighted_anharmonic_linewidth_percent_of_frequency": 1.1, "cubic_forces_at_classical_thermal_displacements_percent_of_harmonic": 14, "four_phonon_percent_of_heat_carrying_phonons_scattering": 4, "tunnelling_percent_of_conductivity": 2}, "ground_state": {"method": "r²SCAN+U", "program": "dft", "energy_above_hull_meV_per_atom": 55, "magnetic_order": "antiferromagnetic"}, "notes_on_the_results": {"notes": ["The forces are those of the antiferromagnetic state that was calculated, at 0 K. Its spins or orbitals then have less symmetry than the crystal, so the fit averages the force constants over their domains, and misses the harmonic forces by 1.4%. Heat that the spins carry is left out, and so is their scattering of phonons. That scattering would lower the lattice's part, above all where the spins are disordered.", "In r²SCAN+U the crystal has no gap, or one of under 0.1 eV. Heat that electrons carry, which is most of a good metal's, is left out, and so is their scattering of phonons. In our test, InAs, InSb and black phosphorus, whose calculated gaps are under 0.1 eV, came within 13% of their measured conductivities. Cu, TiC and θ-TaN came within 15% of the lattice's part in published calculations that have that scattering, but W was 4 times as high. Al was about 2 to 3.5 times as high as published even without it. TiN, HfN, TaC and NbC, which were checked for their high values, were 4 to 9 times as high as published lattice parts.", "The conductivity would be 4% higher without four-phonon scattering, and unchanged in the relaxation-time approximation.", "Our own correction for the longest sound waves, which phono3py's mesh samples poorly, gives 14% of the conductivity.", "The grains' walls are taken to scatter every phonon. The conductivity in grains includes 0.34 W/(m K) of tunnelling, which was calculated again with the walls' scattering added to the modes' widths. The values by axis within one grain include tunnelling.", "By the fitted force constants, the lowest optical mode at Γ is 80 cm⁻¹, moving the atoms mostly perpendicular to c, with 72% of its kinetic energy on Bi and 20% on Sb; and the lowest mode of the waves that double the cell, at Z, is 51 cm⁻¹, moving the atoms mostly perpendicular to c, with 53% of its kinetic energy on Bi, 23% on Sb and 14% on O. A mode can be low because its atoms are heavy, so these shares needn't show which atom is held most loosely.", "A separate calculation of its harmonic spectrum, by frozen waves, found no imaginary mode at its own wavevectors.", "The remaining notes are on the crystal's structure and ground state.", "The crystal comes out as a metal with its U, which suits insulators: a U favours moments, and an order of charges or orbitals that would open a gap can be missed."]}, "run_times": {"this_property": ["Drawing of randomly displaced supercells: 3 s on 4 vCPUs (AMD EPYC).", "r²SCAN+U single point, 44 runs (spin-polarised): from 2.8 min (108 atoms, 24 k-points) to 22 min (180 atoms, 32 k-points) on 16 vCPUs (AMD EPYC), summing to 5.3 h.", "phono3py and FourPhonon, phonon Boltzmann transport with three-phonon scattering and randomly sampled four-phonon processes, after a fit of force constants to given forces (18 atoms, 405 three-phonon q-points): 3.0 min on 16 vCPUs (AMD EPYC).", "Together these used 86 vCPU-hours."]}}